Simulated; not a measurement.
{"material": "amorphous In₂O₃", "defect": "electrons trapped by the film itself, singly and as a closed-shell pair", "method": "These results are calculated by density functional theory, in the hybrid HSE06 unless a key names another functional. The film is modelled by 6 periodic cells, with no surface, which were chosen from 8 for a low energy and a wide gap. First the learned potential PET-MAD-S 1.6 quenched them from the melt at about 60 K/ps, with springs to keep hot anions from pairing. r²SCAN then aged each by keeping whichever of over 100 local disturbances lowered it, and r²SCAN+rVV10 relaxed it to zero stress. Plain r²SCAN then relaxed its atoms once more. Each site is one cell, with the deepest trap that was found in it at each charge. A pair can lie elsewhere than a single carrier, or switch several bonds, so U needn't be one trap's. Our plane-wave PAW DFT code relaxed each charge at fixed volume and spin, first in r²SCAN (500 eV) from distorted starts and from the neighbouring charges' structures, and then in HSE06 (450 eV) from the best of those, at the k-point (¼, ¼, ¼), with Γ too for the band edges. Spin–orbit coupling and zero-point motion are left out. Charged cells have Kumagai and Oba's correction, and vertical levels that of Gake et al., both in our own code, with the film's dielectric constants from perturbation theory in r²SCAN, at Γ in one to three of its cells.", "known_error": "In our tests, mostly on vacancies, H and main-group guests in oxides and nitrides, a site's thermodynamic level in HSE06 moved by 0.05 eV in VASP at the same structures (root mean square), by 0.2 in a cell four times as large, and by 0.2 with 60% more starts, which moved a mean of six sites by 0.1. Most hardly moved, and a few by 1 eV or more. Those starts moved HSE06's vertical levels by 0.4 eV, and formation energies in both HSE06 and r²SCAN by 0.2, apart from two sites in Si₃N₄. Where we compared them, HSE06's gaps of such cells lay from about 1.5 eV under measured ones (SiO₂ and AlN) to about 1 over (Nb₂O₅), so whether a level near an edge is in a real film's gap isn't settled.", "check_against_measurements": "In HSE06, eleven vertical levels in amorphous oxides were 0.9 eV from measured absorption, photoemission and detrapping energies (root mean square), which misses our bar of 0.6, though an absorption also has the attraction that these leave out. The error in a change was 1.2 eV, against 2.1 for predicting none. HSE06's thermodynamic levels in two silicate glasses failed against redox potentials in melts: under 80% of pairs were in order, and changes were worse than predicting none. A melt compensates each charge and these cells don't, and the errors follow the defect's charge, by about 1 eV for each unit.", "definitions": "A level is the Fermi level at which two relaxed charges are equal in energy, whatever barrier lies between them. A vertical level keeps the atoms of its first charge, and has no attraction between electron and hole. Each method's edges are its own highest filled and lowest empty levels of the same cell with nothing added. They can be tail states, and they and the film's own traps can lie on the miscoordinated atoms that a fast quench leaves. U is the level at which a charge gains an electron less that at which it loses one. A carrier counts as spread if under about half of it lies in a sphere of 15 atoms' volume. So small a cell can't hold a shallow, hydrogen-like state. A state with no unpaired electron is spin-restricted. Each method has its own state of each charge, which is the lowest that it found, except that one with a spread carrier has to be 0.7 eV lower to count. Charges that weren't tried can be lower, as the film itself can trap further carriers. A bond is any contact within 0.45 Å of the covalent radii's sum that no third atom bridges at over 80°.", "charges_tried": ["0", "−1", "−2"], "sites": 6, "levels": [{"charges": "0/−1", "above_valence_edge_in_hse06_ev": null, "below_conduction_edge_in_hse06_ev": null, "above_valence_edge_by_site_in_hse06_ev": [null, null, null, null, null, null], "notes_on_hse06": ["At all 6 sites there is no value, as a carrier is spread over the cell at charge −1."]}, {"charges": "−1/−2", "above_valence_edge_in_hse06_ev": null, "below_conduction_edge_in_hse06_ev": null, "above_valence_edge_by_site_in_hse06_ev": [null, null, null, null, null, null], "notes_on_hse06": ["At all 6 sites there is no value, as a carrier is spread over the cell at charge −1 and −2."]}, {"charges": "0/−2", "above_valence_edge_in_hse06_ev": null, "below_conduction_edge_in_hse06_ev": null, "above_valence_edge_by_site_in_hse06_ev": [null, null, null, null, null, null], "notes_on_hse06": ["At all 6 sites there is no value, as a carrier is spread over the cell at charge −2."]}], "states_in_hse06": [{"charge": "0", "sites_where_it_is_the_lowest_of_the_charges_tried_somewhere_in_the_gap": 6, "sites_by_unpaired_electrons": {"0": 6}}, {"charge": "−1", "sites_by_where_its_carriers_lie": {"some spread over the cell": 6}, "sites_where_it_is_the_lowest_of_the_charges_tried_somewhere_in_the_gap": 0}, {"charge": "−2", "sites_by_where_its_carriers_lie": {"some spread over the cell": 6}, "sites_where_it_is_the_lowest_of_the_charges_tried_somewhere_in_the_gap": 0}], "film": {"cells": 6, "atoms_in_a_cell": {"In": 42, "O": 63}, "atoms_of_all_its_cells_by_number_of_bonds_in_r2scan": {"In": {"4": 3, "5": 90, "6": 153, "7": 6}, "O": {"3": 90, "4": 288}}, "density_in_r2scan_rvv10_g_per_cm3": 7.04, "static_dielectric_constant_in_r2scan": 15.31, "electronic_dielectric_constant_in_r2scan": 4.63, "gap_in_hse06_ev": 2.12, "gap_in_r2scan_ev": 1.12}, "run_times": ["a batch of r²SCAN relaxations in our DFT code, 41 runs (105 atoms): 16 to 755 s each on 16 vCPUs (AMD EPYC).", "a batch of r²SCAN single points in our DFT code, 6 runs (105 atoms): 11 to 14 s each on 16 vCPUs (AMD EPYC).", "a batch of HSE06 relaxations in our DFT code, 24 runs (105 atoms): 87 to 1,744 s each on 16 vCPUs (AMD EPYC).", "a batch of HSE06 single points in our DFT code, 6 runs (105 atoms): 35 to 50 s each on 16 vCPUs (AMD EPYC)."]}